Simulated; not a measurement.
{"formula": "HfTi3Al3", "space_group": "P6_3/m", "property": "orbital make-up of the electronic states", "method": {"name": "r²SCAN, with Löwdin's projections of the states", "program": "our DFT code", "known_error": "In our tests on 61 crystals, our DFT code and VASP agreed within 0.05 eV on a centre and 1 point on a share nine times in ten, but another choice of orbitals often changes a share by 10 to 60% of itself, and typically moves a centre by 0.1 eV, or by 0.3 for an early metal's d and 0.7 for a metal's p."}, "notes": ["Our DFT code projects the states on free atoms' orbitals, made orthogonal by Löwdin's method, and our own script averages over energy, so counts and shares are approximate.", "A shell's centre is the mean energy of the middle 80% of its filled states, over all its element's atoms, and its marks are the means around their 10% and 90% points. Its count includes its share of the bonds, so a formally empty shell has one too.", "Energies are from the Fermi level, and states are counted down to −17 eV. A shell may have gaps between its marks, so its centre is a mean and needn't be a level. Weight in a distant band can pull a mark far out, and the centre too.", "Densities of states are of both spins, and are converged to about 5%, except beside narrow peaks and in dips. Those at the Fermi level are averaged over about 0.1 eV, so beside a steep edge they take in its tail.", "The rest of the states lies in shells that aren't named, such as most elements' outer s, or in no orbital, as between the atoms. Most metals' empty p shells aren't projected on, so their neighbours' counts and shares take in part of that weight.", "These states are calculated without spin–orbit coupling, which would split Hf 5d."], "structure": {"cell": {"a": 7.771, "c": 4.54}, "sites": [["Hf", "2c", "1/3", "2/3", 0.25], ["Ti", "6h", 0.0126, 0.2279, 0.25], ["Al", "6h", 0.4625, 0.3829, 0.25]], "relaxed_in": "r²SCAN", "starting_structure": "a calculated one from the Alexandria database"}, "values": {"filled_shells": {"Hf 5d": {"electrons_per_atom": 3.4, "centre_eV": -2.14, "lower_mark_eV": -5.4, "upper_mark_eV": -0.5}, "Ti 3d": {"electrons_per_atom": 2.9, "centre_eV": -1.38, "lower_mark_eV": -3.3, "upper_mark_eV": -0.4}, "Al 3p": {"electrons_per_atom": 2.3, "centre_eV": -3.0, "lower_mark_eV": -6.5, "upper_mark_eV": -0.9}}, "states_at_the_fermi_level_per_eV_per_atom": 0.48, "mean_states_per_eV_per_atom_in_ranges_from_the_fermi_level": {"−1.5 to 0 eV": 0.86, "−0.3 to 0 eV": 0.46, "0 to 0.3 eV": 0.58, "0 to 1.5 eV": 0.81}, "shares_at_the_fermi_level_percent": {"Ti 3d": 69, "Hf 5d": 15, "Al 3p": 10, "the rest": 6}, "states_at_the_fermi_level_per_eV_per_atom_of_its_element": {"Hf 5d": 0.49, "Ti 3d": 0.78, "Al 3p": 0.11}}, "ground_state": {"method": "r²SCAN", "program": "our DFT code", "energy_above_hull_meV_per_atom": 64, "magnetic_order": "none"}, "notes_on_the_results": {"notes": ["Within 1.5 eV of the Fermi level the density of states, per eV and atom and averaged over about 0.1 eV, is highest (1.35) at −1.15 eV. It stays above half of that from −2.33 to −0.23 eV, which reaches beyond those 1.5 eV. Within 1.5 eV of the Fermi level it is lowest (0.36) at −0.10 eV."]}, "run_times": {"this_property": ["Our DFT code, r²SCAN single point with density of states (14 atoms, 288 k-points, 1,500-point k-mesh for the density of states): 24 s on 16 vCPUs (AMD EPYC)."]}}